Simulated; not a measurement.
{"formula": "RaLaCo2O5", "space_group": "C2/m", "property": "effective masses", "method": {"name": "r²SCAN+U without spin–orbit coupling or phonons, as the bare bands' conductivity masses, averaged over each edge's carriers at 300 K", "program": "The DFT code and BoltzTraP2 26.3.1"}, "notes": ["A carrier's mass is the harmonic mean over directions.", "The distance to the next band is the least at one k-point, among the states within 0.1 eV of the edge.", "A density-of-states mass is that of one band with both spins which would hold as many carriers.", "The moments are held in their order, which a real crystal may have lost at 300 K. Another order, even of nearly the same energy, can halve or double a heavy mass.", "These masses can depend strongly on the U, and with the same U two codes differed by a quarter in one of our tests. Real carriers in such a crystal may hop as small polarons, which are left out.", "Coordinates of k are in the reciprocal axes of the conventional cell.", "The remaining notes are on the crystal's structure and ground state.", "One compound that might be among its lowest competing phases, Ra₈Co₇O₂₁ (structure by analogy, space group Fdd2, with 72 atoms in its primitive cell), went uncalculated, so the energy above the hull may be too low.", "Nearly all the compounds of Ra from which the hull is built are copies of like elements' compounds, so a missing competing phase is likelier than usual.", "In our tests on oxides, the gap in r²SCAN with a U missed measured ones by 0.5 eV on average, and was about as often too wide as too narrow.", "r²SCAN+U can choose the wrong magnetic order, or give one to a crystal that really has none.", "With a U, an order of the d orbitals can distort a crystal far more than it really does."], "caution": "Some of these results are doubtful; see the notes after them.", "structure": {"cell": {"a": 7.98, "b": 8.158, "c": 7.768, "beta": 90.18}, "sites": [["Ra", "4g", 0, 0.2439, 0], ["La", "4h", 0, 0.2457, 0.5], ["Co", "4i", 0.2541, 0, 0.7472], ["Co", "4i", 0.2638, 0, 0.25], ["O", "4i", 0.0293, 0, 0.6924], ["O", "4i", 0.2526, 0, 0.995], ["O", "4i", 0.4799, 0, 0.6912], ["O", "8j", 0.2475, 0.2366, 0.302]], "relaxed_in": "r²SCAN+U (U = 2.3 eV on Co)", "starting_structure": "a calculated one, made by putting other elements into a structure from the Materials Project or the Crystallography Open Database, with its cell estimated from like compounds, by learned potentials and a fit to DFT's volumes"}, "values": {"electron_mass_mₑ": 1.8, "electron_masses_by_direction_mₑ": {"along b": 1.0, "at 10° from the normal to the bc plane": 2.2, "at 10° from c": 3.6}, "electron_density_of_states_mass_mₑ": 1.8, "effective_density_of_conduction_states_at_300_K_per_cm3": 6e+19, "conduction_bottom_at": "near k = (0.76, 0, −0.04)", "distance_to_the_next_conduction_band_of_its_spin_eV": 0.05, "distance_to_the_conduction_bottom_of_the_other_spin_eV": 1.17, "hole_mass_mₑ": 6.0, "hole_masses_by_direction_mₑ": {"at 6° from [101]": 2.7, "at 7° from [10−1]": 12, "along b": 18}, "hole_density_of_states_mass_mₑ": 5.4, "effective_density_of_valence_states_at_300_K_per_cm3": 3.1e+20, "valence_top_at": "near k = (0.01, 0.69, −0.01)", "distance_to_the_next_valence_band_of_its_spin_eV": 0.03, "distance_to_the_valence_top_of_the_other_spin_eV": 0.23}, "ground_state": {"method": "r²SCAN+U", "program": "dft", "energy_above_hull_meV_per_atom": 0, "magnetic_order": "ferrimagnetic"}, "notes_on_the_results": {"notes": ["HSE06 puts the conduction bottom at zone-boundary point k = (0, 0, 0.5), so the electrons' masses may differ from these.", "HSE06 puts the valence top at zone-boundary point k = (0, 1, 0), so the holes' masses may differ from these.", "The gap of these bands, 1.20 eV, is well under HSE06's, 2.24, but HSE06 can overstate the gaps of such compounds, so either may be the nearer.", "The remaining notes are on the crystal's structure and ground state.", "The crystal's relaxation began in space group Pmmm with 9 atoms in the primitive cell, and didn't keep that symmetry.", "Against the structure on which the magnetic orders were first compared, the lowest one's relaxation strains the crystal by up to 2.6% and shifts atoms by up to 0.23 Å."], "on_the_method": {"known_error": "We have no test on magnets or on bands as narrow as its holes', whose masses depend strongly on the functional and the U, and whose real carriers often hop as small polarons."}}, "run_times": {"this_property": ["r²SCAN+U single point with band energies, 6 runs (18 atoms, 192 k-points, spin-polarised): from 2.3 min (bands at 2 k-points) to 6.5 min (bands at 320 k-points) on 16 vCPUs (Intel Xeon), summing to 23 min.", "BoltzTraP2, band interpolation and Boltzmann transport (18 atoms, 11 bands, 628 irreducible k-points): 9 s on 4 vCPUs (AMD EPYC).", "Together these used 6.1 vCPU-hours."]}}